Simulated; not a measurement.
{"formula": "AcRhPuO6", "space_group": "P312", "property": "band gap", "method": {"name": "HSE06, without phonons or spin–orbit coupling", "program": "dft", "known_error": "We have no test on such magnets, and in our tests on four magnetic dioxides of actinides HSE06 missed the measured gap by 0.3 eV on average."}, "notes": ["The least direct gap is taken within one spin.", "HSE06's band edges were sought on its k-mesh, at points where the ground state's bands lie at or near their edges, and where its own levels pointed to a narrower gap. So a place that symmetry doesn't fix is usually taken from those bands, and is only rough.", "Spin–orbit coupling, which is left out, splits a partly filled f shell, and may change this gap markedly.", "Coordinates of k are in the reciprocal axes of the conventional cell.", "The remaining notes are on the crystal's structure and ground state.", "A partly filled 5f shell has several states in r²SCAN, and a calculation can end in one that is up to 0.1 eV per atom above the lowest, with another gap and another ranking of the magnetic orders.", "r²SCAN puts the filled 5f levels of plutonium too high and the empty ones too low, so the real gap may be much wider than r²SCAN's, as it was by 1.5 to 2 eV in our tests of three dioxides.", "r²SCAN can choose the wrong magnetic order, or give one to a crystal that really has none."], "caution": "Some of these results are doubtful; see the notes after them.", "structure": {"cell": {"a": 5.294, "c": 5.599}, "sites": [["Rh", "1a", 0, 0, 0], ["Ac", "1d", "1/3", "2/3", 0.5], ["Pu", "1e", "2/3", "1/3", 0], ["O", "6l", 0.3249, 0.0217, 0.7929]], "relaxed_in": "r²SCAN", "starting_structure": "a calculated one from the Alexandria database"}, "values": {"band_gap_eV": 1.78, "gap_type": "indirect", "valence_top_at": "near k = (0.14, 0.02, 0.45)", "conduction_bottom_at": "M", "least_direct_gap_eV": 1.92, "least_direct_gap_at": "near k = (0.29, 0.19, 0.05)", "band_gap_with_spin_orbit_eV": null}, "ground_state": {"method": "r²SCAN", "program": "dft", "energy_above_hull_meV_per_atom": 70, "band_gap_eV": 0.55, "band_gap_with_spin_orbit_eV": 0.55, "magnetic_order": "ferromagnetic", "kind_of_order_is_decided_in_this_method": false}, "notes_on_the_results": {"notes": ["Both edges belong to the majority spin.", "HSE06's state is the lower of two that were found with the d or f orbitals filled differently, by 48 meV per atom.", "HSE06 with spin–orbit coupling isn't set up here for magnets. The change that the coupling makes in r²SCAN would leave a gap of 1.78 eV, but what it does to this partly filled shell there needn't hold in HSE06.", "The remaining notes are on the crystal's structure and ground state.", "The ground state's moments on plutonium are the spins alone, without the orbital moments that spin–orbit coupling brings. The real moments on plutonium, and their order, may be quite different, or they may vanish.", "The magnetic order is undecided, since the lowest states are too close to rank with confidence.", "A distortion to a lower symmetry strains the crystal by up to 0.2% and shifts atoms by up to 0.04 Å, which is averaged out in the structure that is given."]}, "run_times": {"this_property": ["HSE06 single point with band energies, 2 runs (9 atoms, 63 k-points, bands at 11 k-points, spin-polarised): 7.8 to 12 min each on 16 vCPUs (AMD EPYC).", "PBEsol+U single point, 2 runs (9 atoms, 3×3×3 k-mesh, spin-polarised): 24 to 35 s each on 4 vCPUs (Intel Xeon).", "PBEsol+U search for the lowest filling of the orbitals (9 atoms, 3×3×3 k-mesh, spin-polarised, light settings): 87 s on 4 vCPUs (Intel Xeon).", "Together these used 5.5 vCPU-hours."]}}